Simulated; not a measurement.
{"step": "MoCp(CO)2(NO)* → MoCp(CO)2* + NO*", "covered_by": "H*, 8 in the cell, or 4.6 a nm²", "abbreviations": {"Cp": "cyclopentadienyl, C5H5"}, "face": "Mo(110)", "about": "Part of a network of reactions for the thermal atomic layer deposition of Mo on itself. The slab was cut from the crystal at rev-vdW-DF2's lattice (a = 3.149 Å), and is 6.7 Å thick, with its lowest 50% of atoms held. In rev-vdW-DF2's tests of this slab with Cl, CO and an adatom, a finer k-mesh than the energies' moved an energy of adsorption by up to 0.03 eV (1.5%), a wider cell (where the site was the same) by 0.02 eV (0.8%), and more held layers by 0.02 eV (0.9%), where the percentages are of those energies' mean size. ", "method": "Plane-wave PAW DFT in our DFT code. rev-vdW-DF2 made the structures and vibrations, from starts that learned potentials proposed, and r²SCAN+rVV10, optB88-vdW and RPBE are single points on those structures. optB88-vdW is close kin to rev-vdW-DF2, so their agreement shows little. RPBE has no dispersion, so it binds large fragments too weakly, to the slab and to each other. A star marks what is adsorbed. Energies are electronic, with no zero-point energy unless they say so. PET-MAD ran with D3 dispersion. The slab is Mo100, with its lowest 50 atoms held, in a cell of 1.75 nm² by 25 Å, with a dipole correction. Its k-mesh is 2×2 shifted for structures and 3×3 for energies, which are extrapolated from a Gaussian smearing of 0.2 eV. Each energy had a search for lower electronic states. rev-vdW-DF2's also tested for a magnet, and the other methods have spin only where it found one. In a bond or a structure the slab's atoms are marked (s) and the layer's (l), and z is from the slab's highest atom under the layer alone. Atoms count as bonded within 1.22 times the sum of their covalent radii plus 0.1 Å, and hollows of different stacking aren't told apart. Wavenumbers are with the slab held still, so by the reduced mass the stretch of a bond to one of its atoms is too low, by up to about half where that atom is much the lighter. The layer is held still too, so the stretch of a heavy atom's bond to one of its light atoms can be several times too low. The layer's copies are spectators, and whatever the equation names is added to them. Every structure has that same count, which stay whole on the slab but are arranged anew, and its energy is taken against the layer alone, as its own search arranged it, which needn't be the lowest way. What is added can squeeze the spectators into the rest of a small cell, which can cost more than on a wide face at this coverage. Only a metal atom that is added, bare or in a complex, may bond to spectators, and not if one of its ligands is their like. Any other bond to one counts as another species, and so as another step. Whether such a layer would form, or last at a process's temperature, isn't tested here. Each reactant and product is at its lowest found, in a cell of its own with the whole layer. But MoCp(CO)2(NO)* was sought by landing the free molecule, so a lower form may lie behind a barrier. A path may pass through such a form, and the values still count from the given one.", "the_layer_alone_in_rev-vdW-DF2": {"copies_by_their_bonds": {"H to 3 Mo": 8}}, "search": "The learned potential PET-MAD began 18 scans and 40 guesses with the bonds half made, tried tops in 64 further arrangements of the spectators, and refined the lowest. DFT tried 4 of its lowest paths, and a lower one may exist. Moves between sites, of the spectators too, are taken to be faster than the step.", "known_errors": ["Against 15 barriers of small molecules on Ru, Rh, Ir and NiAl, derived from measurements (three are those of functionals that match molecular beams, one of them RPBE), the mean absolute error was 0.41 eV (46% of the mean size) in rev-vdW-DF2, 0.50 (55%) in r²SCAN+rVV10, 0.35 (39%) in optB88-vdW and 0.16 (18%) in RPBE. On average rev-vdW-DF2 put the 7 from the gas 0.56 eV (77%) too low, the 5 splittings on the surface 0.29 eV (31%) too low and the 3 recombinations 0.28 eV (22%) too high. In rev-vdW-DF2, 29 differences between them of over 0.2 eV (0.87 on average) were 58% off, and 86% had the right sign. So rev-vdW-DF2 missed our pass mark (0.2 eV and 25%, with differences under 50% off and 85% right in sign). RPBE met it. Trends between faces are barely tested. No measured case had a halogen, a precursor or a large ligand, or was on Mo or a silicide.", "In all 26 whole reactions that were checked against tabulated enthalpies (of metal halides, carbonyls and RuO₄), all four methods put the way from the gaseous precursor to the film too far uphill, by a mean 1.6 to 1.9 eV a molecule (47% to 57% of the mean size). Their spread doesn't show this error, and how it's shared among the steps is unknown.", "That check is of clean faces. Among spectators only two values were checked, water's binding among O on Ru and CO's barrier to burning among O on Rh (with 0.44 of a layer, against the measured 0.5), and the mean absolute error was 0.18 eV (20% of the mean size) in rev-vdW-DF2, 0.33 (37%) in r²SCAN+rVV10, 0.18 (21%) in optB88-vdW and 0.27 (30%) in RPBE. These are too few for a pass.", "A lower arrangement may exist. A fragment that is no step's reactant has seldom had such a start.", "Of 161 random states and tops on covered faces, a search twice as long from another seed found one lower by over 0.1 eV for 29 (18%), by 1.12 eV at most, and only a higher one for 25. It found one for 1 of the 2 that had none.", "In 14 random cases with no spin in the narrower cells, VASP's r²SCAN+rVV10 gave the saddles' heights over their two ends within 0.008 eV of this program's on average (1.0% of their mean size), and 0.04 eV at worst."], "top_above_the_reactants_eV": {"clean": {"rev-vdW-DF2": 0.52, "r²SCAN+rVV10": 0.51, "optB88-vdW": 0.53, "RPBE": 0.55}}, "top_above_the_free_molecule_eV": {"clean": {"rev-vdW-DF2": -5.62, "r²SCAN+rVV10": -6.26, "optB88-vdW": -5.43, "RPBE": -2.95}}, "entrance": "PET-MAD pressed the molecule through the layer onto the slab and lifted it off in several ways, and DFT relaxed only the highest point of the lowest one or two, with the height of its centre held and springs that keep its bonds from stretching far, which can raise it. A point whose layer then moved by over 0.8 Å is passed over, so the easiest way in may be lower. It lay 3.6 Å from the slab, and at -0.38 eV against the free molecule in rev-vdW-DF2. So no clear barrier over the gas was seen, but the potential may hide one further in.", "in_rev-vdW-DF2": {"apart": {"MoCp(CO)2(NO)*": "Mo to 3 Mo; C to 3 Mo (×2); O to 1 Mo; O to 2 Mo (×2); N to 3 Mo"}, "at_the_top": {"bonds_to_the_slab_Å": {"Mo1–Mo(s)": [2.62, 2.83, 3.11, 3.13], "C12–Mo(s)": [2.15, 2.26, 2.38], "O13–Mo(s)": [2.14, 2.52], "C14–Mo(s)": [2.15, 2.24, 2.37], "O15–Mo(s)": [2.12, 2.49], "N16–Mo(s)": [1.99, 2.06, 2.21], "O17–Mo(s)": [2.05]}, "own_bonds_Å": {"Mo1–C2": 2.38, "Mo1–C4": 2.35, "C2–C4": 1.42, "Mo1–C6": 2.34, "C4–C6": 1.43, "Mo1–C8": 2.36, "C6–C8": 1.43, "Mo1–C10": 2.39, "C2–C10": 1.43, "C8–C10": 1.42, "Mo1–C12": 2.06, "C12–O13": 1.35, "Mo1–C14": 2.05, "C14–O15": 1.35, "N16–O17": 1.43}, "bader_charge_e": -2.92, "bader_charges_e": {"Mo1": 1.16, "C2": -0.12, "C4": -0.11, "C6": -0.12, "C8": -0.11, "C10": -0.1, "C12": -0.21, "O13": -1.07, "C14": -0.21, "O15": -1.07, "N16": -0.71, "O17": -0.66}, "work_function_eV": {"the_layer_alone": 4.85, "with_it": 4.39}, "wavenumbers_cm-1": "39 51 63 100 128 141 152 166 169 258 275 291 322 331 334 338 347 361 422 431 450 512 524 553 585 589 747 800 817 821 822 835 904 909 1001 1004 1052 1052 1078 1079 1113 1249 1347 1353 1415 1420 3137 3142 3152 3154 3164", "to_the_nearest_spectators_Å": ["N16–H(l) 2.77", "O15–H(l) 2.85", "O13–H(l) 3.02"], "structure_Å": "Mo1 0.00 0.00 2.14; C2 0.03 -1.28 4.14; H3 0.15 -2.36 4.08; C4 1.09 -0.32 4.20; H5 2.15 -0.54 4.22; C6 0.50 0.97 4.21; H7 1.04 1.92 4.22; C8 -0.92 0.82 4.16; H9 -1.64 1.63 4.13; C10 -1.21 -0.57 4.13; H11 -2.19 -1.02 4.04; C12 1.94 -0.07 1.46; O13 3.24 -0.06 1.83; C14 -0.71 1.79 1.45; O15 -1.18 3.01 1.80; N16 -2.64 -2.55 1.25; O17 -1.40 -2.30 1.91; Mo(s) -1.10 -1.54 0.04; Mo(s) -1.98 0.95 -0.06; Mo(s) 1.60 -1.53 -0.07; Mo(s) 0.81 1.14 -0.07; Mo(s) 3.46 1.07 0.03; Mo(s) 4.34 -1.47 0.05; Mo(s) -0.16 3.61 0.04; Mo(s) -2.87 3.66 0.07; Mo(s) -2.88 -4.10 0.01; Mo(s) -3.89 -1.47 0.02; H(l) -1.59 -5.10 1.06; H(l) 0.24 5.36 1.05; H(l) 3.86 2.78 1.05"}}, "doubts": ["Some of these results are doubtful; see the notes after them."], "notes_on_the_results": {"doubts": ["In rev-vdW-DF2 2 of 4 starts of MoCp(CO)2(NO)* on the clean face didn't stay as they were. The lowest of those became MoCpN(CO)2* + O*, 3.82 eV below the given state, which may be short-lived.", "On PET-MAD 39 of 112 starts of MoCp(CO)2(NO)* on the clean face broke up, so it may split as it lands. Its state is only the lowest that stayed whole."]}, "run_times": ["a search for a fragment's layers with the learned potential PET-MAD (142 atoms): 2,122 s on 16 vCPUs (AMD EPYC).", "anneals by molecular dynamics, and relaxations with a learned potential, and not DFT (108 atoms): 107 s on one shared H100.", "relaxations with a learned potential, and not DFT (108 atoms): 2 s on one shared H100.", "rev-vdW-DF2 relaxation of a slab in our DFT code, 4 runs (108 atoms): 71 to 119 s each on 16 vCPUs (AMD EPYC).", "rev-vdW-DF2 single point on a slab in our DFT code, with a search for lower electronic states, 3 runs (108 to 125 atoms): 48 to 538 s each on 16 vCPUs (AMD EPYC).", "a search for a fragment's poses with the learned potential PET-MAD (117 atoms): 1,291 s on 16 vCPUs (AMD EPYC).", "a search for a step's saddles with the learned potential PET-MAD, 2 runs (117 to 125 atoms): 2,286 to 5,259 s each on 16 vCPUs (AMD EPYC, Intel Xeon).", "a search for a fragment's poses among spectators with the learned potential PET-MAD (125 atoms): 1,042 s on 16 vCPUs (AMD EPYC).", "rev-vdW-DF2 search for a saddle and its ends in our DFT code, with the learned potential PET-MAD choosing the steps (125 atoms): 5,881 s on 16 vCPUs (AMD EPYC).", "a run of our DFT code that needed more memory (108 atoms): 444 s on 16 vCPUs (AMD EPYC).", "rev-vdW-DF2 single point on a slab in our DFT code, with a search for lower electronic states (108 atoms): 205 s on 32 vCPUs (AMD EPYC).", "r²SCAN+rVV10 single point on a slab in our DFT code, with a search for lower electronic states, 2 runs (108 to 125 atoms): 216 to 421 s each on 16 vCPUs (AMD EPYC).", "optB88-vdW single point on a slab in our DFT code, with a search for lower electronic states, 2 runs (108 to 125 atoms): 85 to 137 s each on 16 vCPUs (AMD EPYC).", "RPBE single point on a slab in our DFT code, with a search for lower electronic states, 2 runs (108 to 125 atoms): 67 to 105 s each on 16 vCPUs (AMD EPYC).", "rev-vdW-DF2 force constants of an adsorbate by finite differences in our DFT code, 3 runs (125 atoms): 1,433 to 1,761 s each on 16 vCPUs (AMD EPYC, Intel Xeon)."]}